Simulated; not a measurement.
{"formula": "GdVO4", "space_group": "I4_1/amd", "property": "altermagnetism and spin splitting", "method": {"name": "r²SCAN", "program": "dft", "known_error": "Its classing of a given order agreed with a second analysis for all 137 antiferromagnets in our tests, so it is as sure as the calculated order and structure."}, "notes": ["The remaining notes are on the crystal's structure and ground state.", "In a wide-gap oxide of Ti, V, Nb, Ta, Mo or W, the gap in r²SCAN is typically 0 to 15% below the measured edge of absorption, by our tests.", "r²SCAN can choose the wrong magnetic order, or give one to a crystal that really has none."], "structure": {"origin_choice": 2, "cell": {"a": 7.215, "c": 6.34}, "sites": [["Gd", "4a", 0, 0.75, 0.125], ["V", "4b", 0, 0.25, 0.375], ["O", "16h", 0, 0.0677, 0.2032]], "relaxed_in": "r²SCAN", "starting_structure": "a measured one from the Crystallography Open Database"}, "values": {"is_altermagnet": false, "largest_spin_moment_within_a_sphere_μB": 6.88}, "ground_state": {"method": "r²SCAN", "program": "dft", "energy_above_hull_meV_per_atom": 0, "magnetic_order": "antiferromagnetic"}, "notes_on_the_results": {"notes": ["In the calculated order, spins are opposed in all of the Gd–Gd pairs at 3.94 Å. The real crystal's pattern can be another.", "It isn't an altermagnet, since an inversion takes one spin's atoms to the other's, which makes the two spins' bands the same at every k-point. None of the orders that were searched is one."]}}